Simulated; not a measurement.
{"formula": "CaYIr4Ge4", "space_group": "P4/mmm", "property": "Bader charges", "method": {"name": "r²SCAN, with Bader's analysis of the density", "program": "our DFT code", "known_error": "In our tests on over 100 crystals, our DFT code's and VASP's mean charges of an element differed by 0.01 e in the median, and by about 0.3 e at most, in perchlorates, where our DFT code's match a calculation with all the electrons."}, "notes": ["A Bader charge is not an oxidation state: in a salt it's usually smaller, and in an alloy it also counts how the atoms share the space.", "Our own script averages the atoms' charges, and gives any maximum of the density on a bond between two like atoms of a non-metal or metalloid to those atoms.", "Electrons between the atoms, as in an electride, count as an atom's unless the density has a maximum there.", "The values leave out spin–orbit coupling."], "values": {"mean_charges_e": {"Ca": 1.43, "Y": 1.8, "Ir": -0.92, "Ge": 0.11}, "mean_basin_volumes_Å3": {"Ca": 13.2, "Y": 15.2, "Ir": 21.2, "Ge": 16.0}}, "structure": {"cell": {"a": 4.148, "c": 10.292}, "sites": [["Ca", "1a", 0, 0, 0], ["Y", "1d", 0.5, 0.5, 0.5], ["Ir", "4i", 0, 0.5, 0.2536], ["Ge", "2g", 0, 0, 0.3785], ["Ge", "2h", 0.5, 0.5, 0.1242]], "relaxed_in": "r²SCAN", "starting_structure": "a calculated one, made by putting other elements into a structure from the Materials Project or the Crystallography Open Database and relaxing it with the learned potential PET-OMat"}, "ground_state": {"method": "r²SCAN", "program": "our DFT code", "energy_above_hull_meV_per_atom": 9, "magnetic_order": "none"}, "run_times": {"this_property": ["Our DFT code, r²SCAN single point with Bader charges (10 atoms, 486 k-points): 35 s on 4 vCPUs (AMD EPYC)."]}}